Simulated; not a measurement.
{"material": "amorphous SiO₂/largely crystalline HfO₂ with an oxide layer of 50% Ba and 50% Dy", "family": "dipole layers between amorphous silica and largely crystalline hafnia", "design": {"dopant": "Dy", "codopant": "Ba", "share": 50}, "added_cations_1e14_per_cm2": {"Ba": 3.63, "Dy": 3.63}, "method": "Learned potentials made this structure. NEP89 quenched the two films, and PET-MAD relaxed them, and then, with every mass set to 25 u, melted the middle of the stack at 5000 K, held it at 3200 K for 4.5 ps, cooled it to 1400 K in 9 ps and then to 100 K, and relaxed it. r²SCAN in our DFT code at 500 eV (PAW, Γ point, dipole correction) then relaxed it for up to 12 steps, towards 0.12 eV/Å. Atoms tagged 0 stayed where the potentials put them, and those tagged 2 moved as one body. The undoped stacks' and crystalline oxides' values were calculated beforehand in our DFT code, with the same PAW files. A threshold shift is the vacuum step of a blank, which is the same stack with a layer of HfO₂, less this stack's. The learned potential is poor for open 4f shells, so it melted Y in place of Dy, and only the DFT relaxation tells the two apart. There Dy is trivalent, with its 4f electrons held in the core, so their levels are left out of the gap.", "check_against_measurements": "This method missed its check: for six elements, differences between mean shifts were 0.32 V off, where 0.25 was allowed and predicting no change gives 0.44. That supports a large change's direction, and not its size. The other quantities are unchecked. No measured shift was compared for Ba. Measured with Dy alone, in other stacks: about −0.25 V from a 1 nm cap, of which an unknown share reached the interface (Van Elshocht et al., Journal of Vacuum Science and Technology B 27, 209, 2009).", "limits": "There is no silicon channel, gate metal or fixed charge, and the layer was put at the interface by hand. The potentials have no explicit long-range electrostatics. PET-MAD's energies favour large dipoles more than r²SCAN's do, so it probably exaggerates differences between layers. The slab's free faces can set its gap. The melt's height is fixed by an assumed volume for each oxide, which the added thickness mostly repeats.", "note": "This is one small glass. Its step scatters from glass to glass by 0.6 to 1.2 V, depending on the layer, so only the mean of many is a prediction. A state's shares are as our DFT code divides it among the atoms, and another division would give other shares.", "caution": "Some of these results are doubtful; see the notes after them.", "zero_of_the_shifts": "The blank only adds HfO₂ to HfO₂, which should shift nothing, yet its vacuum step lies 0.26 ± 0.05 V from that of the stack with no layer, for an unknown cause. So the zero of these shifts is unsure by about that much, and those from the blank were mostly more negative than the measured ones.", "threshold_shift_of_all_cells_V": {"mean": -0.98, "standard_error": 0.08, "cells": 128, "mean_from_the_stack_with_no_layer": -0.715}, "r2SCAN": {"vacuum_step_hafnia_less_silica_eV": -0.394, "slab_gap_eV": 3.768, "highest_filled_state_shares": {"Si": 0.0, "O": 0.92, "Hf": 0.03, "Ba": 0.05, "Dy": 0.01}, "lowest_empty_state_shares": {"Si": 0.0, "O": 0.39, "Hf": 0.61, "Ba": 0.0, "Dy": 0.0}, "threshold_shift_V": -1.523, "largest_force_left_eV_per_angstrom": 0.106, "dopants": {"Ba": {"effective_coordination_number": 5.15, "oxygen_bond_angstrom": 2.721, "share_of_its_oxygens_on_Si": 0.3, "share_of_its_oxygens_on_Hf": 0.7}, "Dy": {"effective_coordination_number": 5.23, "oxygen_bond_angstrom": 2.217, "share_of_its_oxygens_on_Si": 0.22, "share_of_its_oxygens_on_Hf": 0.78}}, "Si_O_Si_bridges": 45, "oxygens_on_one_Si": 6, "O_O_bonds": 0}, "structure_from_the_learned_potentials": {"cell_angstrom": [10.5, 10.5, 29.0], "elements": "Si Si O O Si O Si O O O O O Si O O O Si O O O O Si O O Si O O O O O Si O O O O O O Si O O Si O O O Si O O O O O O Si O Si O O O Si O Si Si O Si Si Si Si Si O Si O Si O O O O Hf O Hf O O Hf O O Hf Hf Hf O Hf Hf O Hf O O O O O O O O Hf Hf O O O Hf Hf O Hf O O O O O Hf O O Hf Hf O O O Hf O O O O O Hf O O O Hf Hf O O O O Hf Hf Hf O O O O Ba Dy Ba O O O Dy Ba O Ba O O O O O Dy Dy O", "tags": "111011001010100101001111001110011000111011100111001000000111101000000110222122221111121121111222212122212212221121122211112111211122212211212121111111111111111111", "positions_angstrom": [[6.105, 8.42, 11.122], [10.049, 5.534, 10.601], [9.796, 7.025, 9.916], [8.092, 8.083, 7.589], [0.227, 2.95, 8.894], [5.655, 8.059, 12.622], [3.524, 4.917, 7.614], [3.116, 3.634, 6.67], [2.352, 9.122, 10.474], [4.098, 6.416, 5.122], [4.19, 3.286, 11.252], [0.769, 2.7, 5.693], [1.488, 9.37, 11.835], [2.774, 8.664, 6.092], [2.64, 6.227, 7.255], [7.613, 1.348, 9.565], [5.498, 5.743, 5.754], [0.252, 4.416, 9.636], [1.29, 6.825, 5.166], [4.812, 10.078, 5.686], [4.16, 5.938, 11.382], [4.442, 4.709, 10.456], [0.408, 5.579, 11.971], [0.832, 1.419, 14.927], [6.309, 0.128, 5.88], [5.06, 5.32, 7.261], [4.955, 8.954, 10.09], [0.005, 6.407, 14.442], [3.456, 4.604, 9.176], [6.863, 2.955, 7.324], [2.055, 2.389, 6.649], [5.206, 2.083, 9.113], [1.175, 7.972, 12.552], [10.346, 6.828, 7.508], [1.585, 2.335, 8.208], [8.13, 5.674, 8.602], [0.104, 10.114, 11.398], [7.37, 0.766, 11.068], [6.002, 1.473, 11.626], [6.619, 6.899, 5.698], [10.224, 1.184, 11.431], [10.309, 1.855, 9.988], [6.896, 7.148, 10.446], [3.594, 10.123, 8.121], [2.75, 7.057, 5.861], [8.511, 5.07, 11.058], [6.043, 4.662, 10.026], [7.226, 9.656, 11.185], [6.418, 1.572, 5.121], [9.166, 7.465, 5.267], [8.661, 1.275, 11.945], [3.431, 10.082, 6.515], [10.021, 4.987, 5.756], [7.791, 7.989, 5.981], [2.642, 0.963, 6.151], [6.151, 4.342, 5.147], [6.517, 0.387, 7.466], [1.056, 6.488, 13.196], [2.411, 5.953, 13.89], [3.632, 9.824, 9.738], [4.738, 1.903, 10.655], [9.66, 3.036, 7.676], [7.314, 5.63, 10.035], [9.029, 7.041, 8.428], [10.364, 6.546, 5.897], [6.956, 3.012, 5.69], [6.589, 1.735, 8.351], [8.534, 3.008, 5.294], [9.867, 3.431, 6.102], [0.693, 1.981, 12.457], [1.761, 1.352, 13.6], [7.341, 9.453, 5.428], [5.916, 7.456, 23.873], [8.308, 9.204, 21.865], [3.108, 0.455, 23.82], [6.451, 5.856, 19.85], [5.586, 2.205, 22.062], [9.725, 0.451, 22.351], [5.915, 0.456, 23.873], [3.058, 9.206, 21.863], [1.298, 5.737, 16.089], [2.512, 7.209, 16.515], [1.882, 0.177, 19.482], [3.599, 0.669, 18.546], [1.471, 2.428, 16.595], [7.059, 9.204, 23.45], [7.268, 7.792, 19.34], [6.506, 2.086, 19.89], [4.474, 7.455, 22.346], [7.838, 8.646, 16.68], [0.471, 9.182, 19.738], [10.406, 2.251, 17.921], [6.06, 0.709, 15.075], [5.586, 5.704, 22.061], [3.058, 2.206, 21.864], [0.666, 0.452, 23.876], [3.058, 5.708, 21.864], [0.106, 5.894, 17.873], [8.356, 3.956, 23.825], [9.036, 4.106, 17.598], [1.811, 5.702, 23.451], [5.915, 3.956, 23.874], [0.336, 9.204, 22.063], [5.181, 1.974, 18.381], [7.06, 5.704, 23.451], [1.811, 2.203, 23.451], [5.486, 5.782, 18.041], [7.06, 2.204, 23.451], [0.666, 3.953, 23.879], [3.106, 3.955, 23.819], [7.207, 0.226, 19.465], [4.952, 7.379, 20.267], [8.307, 2.206, 21.866], [8.724, 7.427, 17.963], [4.637, 9.356, 18.236], [3.107, 7.455, 23.822], [9.723, 7.453, 22.351], [4.474, 3.956, 22.347], [4.759, 0.445, 20.337], [2.413, 2.498, 18.663], [7.793, 3.516, 16.165], [0.927, 5.879, 19.786], [0.335, 5.703, 22.064], [2.118, 10.32, 13.017], [10.005, 0.505, 20.281], [7.924, 2.839, 18.821], [0.335, 2.203, 22.066], [6.379, 5.232, 16.072], [2.67, 5.367, 19.025], [1.894, 7.755, 19.627], [0.667, 7.453, 23.876], [1.812, 9.202, 23.45], [9.723, 3.952, 22.352], [0.098, 3.966, 20.184], [8.356, 7.455, 23.826], [8.357, 0.454, 23.824], [5.473, 4.012, 20.185], [5.96, 9.257, 19.839], [4.475, 0.456, 22.348], [0.731, 2.042, 19.771], [5.586, 9.206, 22.06], [10.083, 8.942, 18.048], [8.307, 5.707, 21.866], [6.181, 4.596, 14.01], [8.018, 0.666, 17.028], [3.596, 7.28, 18.388], [7.95, 7.956, 14.431], [3.65, 0.727, 10.582], [3.158, 2.073, 13.828], [8.153, 5.456, 18.906], [4.099, 3.924, 18.189], [4.287, 9.489, 15.297], [2.473, 4.152, 16.452], [9.096, 3.828, 13.935], [8.288, 6.009, 16.416], [5.037, 3.775, 16.254], [9.949, 7.38, 20.242], [0.006, 3.959, 16.003], [5.609, 6.922, 15.273], [4.638, 6.153, 13.456], [5.18, 2.52, 14.54], [2.955, 0.907, 16.658]]}, "structure_after_r2SCAN": {"cell_angstrom": [10.5, 10.5, 29.0], "elements": "Si Si O O Si O Si O O O O O Si O O O Si O O O O Si O O Si O O O O O Si O O O O O O Si O O Si O O O Si O O O O O O Si O Si O O O Si O Si Si O Si Si Si Si Si O Si O Si O O O O Hf O Hf O O Hf O O Hf Hf Hf O Hf Hf O Hf O O O O O O O O Hf Hf O O O Hf Hf O Hf O O O O O Hf O O Hf Hf O O O Hf O O O O O Hf O O O Hf Hf O O O O Hf Hf Hf O O O O Ba Dy Ba O O O Dy Ba O Ba O O O O O Dy Dy O", "tags": "111011001010100101001111001110011000111011100111001000000111101000000110222122221111121121111222212122212212221121122211112111211122212211212121111111111111111111", "positions_angstrom": [[6.098, 8.441, 11.075], [10.024, 5.511, 10.561], [9.785, 7.021, 9.91], [8.092, 8.083, 7.589], [0.221, 2.937, 8.883], [5.595, 8.121, 12.559], [3.524, 4.917, 7.614], [3.116, 3.634, 6.67], [2.359, 9.117, 10.405], [4.098, 6.416, 5.122], [4.218, 3.31, 11.249], [0.769, 2.7, 5.693], [1.462, 9.347, 11.746], [2.774, 8.664, 6.092], [2.64, 6.227, 7.255], [7.609, 1.35, 9.554], [5.498, 5.743, 5.754], [0.242, 4.402, 9.604], [1.29, 6.825, 5.166], [4.812, 10.078, 5.686], [4.174, 6.001, 11.272], [4.44, 4.721, 10.427], [0.365, 5.521, 11.927], [0.752, 1.497, 14.705], [6.309, 0.128, 5.88], [5.06, 5.32, 7.261], [4.983, 8.972, 10.014], [-0.062, 6.49, 14.317], [3.442, 4.572, 9.16], [6.863, 2.955, 7.324], [2.055, 2.389, 6.649], [5.205, 2.083, 9.106], [1.15, 7.926, 12.391], [10.346, 6.828, 7.508], [1.585, 2.335, 8.208], [8.13, 5.674, 8.602], [0.079, 10.078, 11.287], [7.377, 0.773, 11.06], [6.017, 1.496, 11.613], [6.619, 6.899, 5.698], [10.226, 1.152, 11.346], [10.233, 1.811, 9.898], [6.896, 7.156, 10.43], [3.594, 10.123, 8.121], [2.75, 7.057, 5.861], [8.486, 5.052, 11.024], [6.033, 4.658, 9.976], [7.229, 9.665, 11.154], [6.418, 1.572, 5.121], [9.166, 7.465, 5.267], [8.682, 1.265, 11.923], [3.431, 10.082, 6.515], [10.021, 4.987, 5.756], [7.791, 7.989, 5.981], [2.642, 0.963, 6.151], [6.151, 4.342, 5.147], [6.517, 0.387, 7.466], [1.008, 6.483, 13.095], [2.345, 5.91, 13.762], [3.645, 9.835, 9.727], [4.742, 1.915, 10.654], [9.66, 3.036, 7.676], [7.293, 5.632, 10.02], [9.029, 7.041, 8.428], [10.364, 6.546, 5.897], [6.956, 3.012, 5.69], [6.589, 1.735, 8.351], [8.534, 3.008, 5.294], [9.867, 3.431, 6.102], [0.784, 1.964, 12.243], [1.767, 1.346, 13.451], [7.341, 9.453, 5.428], [5.659, 7.569, 23.587], [8.051, 9.318, 21.58], [2.851, 0.568, 23.535], [6.259, 5.981, 19.627], [5.33, 2.319, 21.776], [9.468, 0.565, 22.065], [5.658, 0.569, 23.588], [2.802, 9.32, 21.578], [1.183, 5.806, 15.949], [2.378, 7.31, 16.251], [1.706, 0.284, 19.206], [3.44, 0.776, 18.283], [1.347, 2.511, 16.387], [6.802, 9.318, 23.165], [7.08, 7.889, 19.126], [6.321, 2.205, 19.64], [4.217, 7.569, 22.061], [7.647, 8.75, 16.503], [0.318, 9.299, 19.487], [10.255, 2.311, 17.697], [6.108, 0.86, 14.862], [5.33, 5.818, 21.775], [2.801, 2.32, 21.578], [0.409, 0.565, 23.591], [2.801, 5.822, 21.578], [-0.07, 6.014, 17.669], [8.099, 4.069, 23.539], [8.93, 4.193, 17.445], [1.554, 5.816, 23.166], [5.658, 4.07, 23.589], [0.079, 9.317, 21.778], [5.02, 2.083, 18.118], [6.804, 5.818, 23.166], [1.554, 2.316, 23.165], [5.304, 5.899, 17.809], [6.803, 2.317, 23.166], [0.409, 4.066, 23.593], [2.849, 4.068, 23.534], [7.005, 0.344, 19.219], [4.745, 7.495, 20.003], [8.051, 2.32, 21.581], [8.571, 7.535, 17.766], [4.484, 9.462, 17.964], [2.851, 7.569, 23.537], [9.466, 7.566, 22.066], [4.218, 4.069, 22.061], [4.548, 0.542, 20.068], [2.26, 2.598, 18.42], [7.679, 3.629, 16.006], [0.778, 6.0, 19.557], [0.079, 5.816, 21.779], [2.075, 10.274, 12.946], [9.823, 0.61, 20.008], [7.775, 2.944, 18.629], [0.078, 2.317, 21.78], [6.294, 5.351, 15.923], [2.466, 5.476, 18.687], [1.729, 7.856, 19.374], [0.41, 7.566, 23.59], [1.555, 9.315, 23.164], [9.466, 4.066, 22.066], [-0.107, 4.077, 19.881], [8.1, 7.569, 23.54], [8.1, 0.567, 23.538], [5.274, 4.124, 19.922], [5.774, 9.367, 19.586], [4.218, 0.57, 22.062], [0.575, 2.133, 19.538], [5.329, 9.319, 21.775], [9.932, 9.065, 17.795], [8.051, 5.82, 21.58], [6.165, 4.739, 13.819], [8.005, 0.753, 16.856], [3.435, 7.394, 18.114], [7.923, 8.016, 14.273], [3.67, 0.726, 10.587], [3.181, 2.033, 13.643], [7.936, 5.559, 18.641], [3.95, 4.028, 17.912], [4.368, 9.592, 15.151], [2.368, 4.202, 16.2], [8.955, 3.881, 13.804], [8.205, 6.138, 16.177], [4.928, 3.905, 15.993], [9.752, 7.492, 19.954], [-0.112, 4.038, 15.835], [5.521, 7.03, 15.142], [4.554, 6.224, 13.378], [5.176, 2.632, 14.316], [2.833, 0.998, 16.401]]}, "notes_on_the_results": {"known_limit": "Where our DFT code holds a lanthanide's 4f shell in the core, it uses pslibrary's PAW files with an added f projector. That projector was set by agreement with VASP, so a repeat in VASP isn't wholly independent. "}, "run_times": ["melt and quench of 2 cells with the learned potential PET-MAD, 64 runs (162 atoms): 2,044 to 5,319 s each on 4 vCPUs (AMD EPYC, Intel Xeon).", "r²SCAN relaxation in our DFT code, 128 runs (162 atoms): 120 to 1,355 s each on 16 vCPUs (AMD EPYC, Intel Xeon).", "HSE06 single point in our DFT code, 4 runs (162 atoms): 487 to 841 s each on 16 vCPUs (AMD EPYC)."]}